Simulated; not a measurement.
{"subject": "Segregation of P in place of Al to the coincidence interface of Al3Sc(111) with N-terminated TiN(111)", "series": ["Guests in place of Al at the coincidence interface of Al3Sc(111) with N-terminated TiN(111), in which the guest changes", "P in place of Al at the interfaces of Al3Sc (L12), in which the other material or the faces that meet changes"], "method": "Plane-wave PAW r²SCAN, at a cutoff of 510 eV, with no spin–orbit coupling, zero-point energy or entropy. The periodic cell has 156 sites and one guest for every 0.87 nm² of the interface, 10.0 Å from its images. Its size is fixed, and its second interface, whose atoms are held, is 13.0 Å away across the Al3Sc. The learned potential PET-MAD proposed forms at the interface from 24 starts. r²SCAN relaxed 2 of those forms, mostly the likeliest to be lowest. The perfect crystal, in a cell of 108 sites, was searched likewise. Throughout, the perfect crystal included, the guest replaces one Al atom. It may prefer another sort of site, which isn't compared here. A guest beside a vacancy wasn't tried, and a large one may lie lower there. Nor was it tried on the sites of the TiN or inside that, where it may lie lower. Relaxations ran to 0.015 eV/Å, looser than the program's default, on 4 k-points with a Gaussian smearing of 0.25 eV. Each energy is a single point on 27 k-points, at a smearing of 0.15 eV, with a search for lower electronic states, extrapolated to no smearing. In those the program solves a few k-points and interpolates to the rest, which isn't its default, and the search's trials take a coarser mesh. The other cells' meshes are about as dense. The other methods are such single points on r²SCAN's lowest structures, scaled to their own volume of Al3Sc: PBEsol (480 eV, lengths × 0.9961) and RPBE (480 eV, lengths × 1.0128). Neighbours are an element's atoms up to 1.25 times as far as its nearest. A segregation energy is a form's energy less that of the guest's lowest form in the perfect crystal, so a negative one means that the interface binds it. Whether the guest would dissolve or precipitate isn't tested.", "known_errors": "In our tests on 6 cases at interfaces, twice the area moved the lowest segregation energy by 0.04 eV on average (8% of the mean size, and at most 0.11 eV), and the change in the work of separation by 0.07 eV on average (8% of the mean size, and at most 0.18 eV). Harder searches on other potentials found a form over 0.05 eV lower, in the bulk or at the interface, in none of 20 random cases, and on the faces in 4 of 20. None of those tests had a compound wire or SiO2. ", "lab_check": "Too few measurements could be compared to pass or fail our segregation energies at interfaces. Against the only one, a loosely measured enthalpy at Al's interface with Al₂O₃, r²SCAN bound the guest too weakly, by 57% of the measured size.", "clean_interface": {"method": "r²SCAN", "surface_cells_of_wire_and_partner": [1, 4], "angle_between_their_shortest_lattice_vectors_deg": 0.0, "wire_strain_percent": 0, "partner_principal_strains_percent": [-3.4, -3.4], "wire_thickness_A": 13.0, "partner_thickness_A": 8.8, "wire_atoms_in_a_full_layer": 12, "wire_atoms_added_at_the_interface": 0, "wires_outer_layers": [{"atoms": 12, "spacing_from_the_partners_first_layer_A": 1.15}], "pairs_across_the_interface": {"Al-N": {"shortest_A": 1.98, "within_2.3_A": {"pairs_per_nm2": 31.1, "mean_A": 1.98}}, "Al-Ti": {"shortest_A": 2.95, "within_3.37_A": {"pairs_per_nm2": 31.1, "mean_A": 2.96}}, "Sc-N": {"shortest_A": 2.16, "within_2.89_A": {"pairs_per_nm2": 10.4, "mean_A": 2.16}}, "Sc-Ti": {"shortest_A": 3.1, "within_3.96_A": {"pairs_per_nm2": 10.4, "mean_A": 3.1}}}, "work_of_separation_J_m2": 4.72, "work_of_parting_one_layer_within_the_wire_J_m2": 2.67, "found_by": "learned potentials' searches over translations and the number of the wire's formula units, with the lowest forms relaxed in r²SCAN. The orientation and termination were chosen, and the interface was kept sharp."}, "in_the_perfect_crystal": [{"form": "in place of Al", "r²SCAN": {"site_without_the_guest": {"neighbours": "4 Sc at a mean 2.89 Å and 8 Al at a mean 2.89 Å", "Voronoi_volume_A3": 17.1}, "guest_to_neighbours_A": {"Sc": [2.77, 2.77, 2.77, 2.77], "Al": [2.94, 2.94, 2.94, 2.94, 2.95, 2.95, 2.95, 2.95]}, "guest_Voronoi_volume_A3": 16.9, "largest_move_of_the_host_A": 0.12, "guest_Bader_charge_e": -1.65}}], "at_the_interface": [{"form": "in place of Al, 3.0 Å from the plane (the roomiest site)", "such_places_per_nm2": 10.37, "r²SCAN": {"site_without_the_guest": {"neighbours": "4 Sc at a mean 2.87 Å, 8 Al at a mean 2.92 Å and 3 N at a mean 3.93 Å", "Voronoi_volume_A3": 17.3}, "guest_to_neighbours_A": {"Sc": [2.66, 2.76, 2.76, 2.8], "Al": [2.93, 2.94, 2.98, 2.98, 3.0, 3.0, 3.0, 3.0]}, "guest_Voronoi_volume_A3": 17.1, "largest_move_of_the_host_A": 0.17, "guest_Bader_charge_e": -1.72, "segregation_energy_eV": -0.34}}, {"form": "in place of Al, 1.4 Å from the plane (the tightest site)", "such_places_per_nm2": 10.37, "r²SCAN": {"site_without_the_guest": {"neighbours": "3 N at a mean 1.98 Å", "Voronoi_volume_A3": 12.6}, "guest_off_that_site_A": 0.93, "guest_to_neighbours_A": {"Al": [2.4, 2.4, 2.98, 2.98], "Sc": [2.48, 2.81, 2.82], "N": [2.76, 2.82, 2.83]}, "guest_Voronoi_volume_A3": 14.8, "largest_move_of_the_host_A": 0.27, "guest_Bader_charge_e": -1.97, "segregation_energy_eV": 0.5}}], "lowest_form": {"segregation_energy_eV": {"r²SCAN": -0.34, "PBEsol": -0.28, "RPBE": -0.27}, "agreement": "The methods agree on the sign. In r²SCAN, PBEsol and RPBE the interface binds the guest. They span 0.07 eV, or 21% of the largest."}, "cohesion": {"method": "The cell is parted between its two materials by 13 Å of vacuum, with a dipole correction, and relaxed. The change in the work of separation is the guest's energy on the faces less that in its lowest form at the interface (Rice and Wang's measure), so a positive one strengthens it and a negative one embrittles it. This is ideal brittle parting, with no plasticity, and it matters only as far as the guest gathers there. r²SCAN relaxed 3 of the potential's forms on the faces. The two materials stay joined at the cell's second interface.", "lab_check": "This sort missed its lab check, of the sign of a guest's effect on adhesion. With the guest in the lowest form that counted on either face, r²SCAN (in some cases r²SCAN+rVV10) had the right sign in 12 of 13 cases where it lowers a measured adhesion, and in 6 of 11 where it raises one (3 of 11 before we found values on oxides' faces unsound, and stopped counting them). With the guest kept on the wire's face those were 9 of 13 and 9 of 11. Most of the measurements are loose, and a bare face can be far more reactive than a real one.", "doubts": ["Some of these results are doubtful; see the notes after them."], "with_the_guest_on_the_face_of_the_wire": {"form": "in place of Al, 0.2 Å beneath the outermost plane of the face of Al3Sc", "r²SCAN": {"site_without_the_guest": {"neighbours": "6 Al at a mean 2.91 Å and 3 Sc at a mean 2.95 Å"}, "guest_to_neighbours_A": {"Al": [2.74, 2.74, 2.78, 2.79, 3.2, 3.2], "Sc": [2.75, 2.76, 2.82]}, "largest_move_of_the_host_A": 0.16, "guest_Bader_charge_e": -1.76, "change_in_work_function_eV": -0.08, "segregation_energy_eV": -1.27}, "change_in_work_of_separation_eV_per_guest": {"r²SCAN": -0.93, "PBEsol": -0.84, "RPBE": -0.84}, "at_this_coverage": {"r²SCAN": {"J_m2": -0.17, "percent_of_the_clean_work": -3.6}}, "agreement": "The methods agree on the sign. In r²SCAN, PBEsol and RPBE it lowers the work of this parting, which may not be the easiest. They span 0.09 eV, or 10% of the largest."}, "with_the_guest_on_the_face_of_the_other_material": "No form there counted, so there's no value, though that parting may be the easier one.", "notes_on_the_results": {"doubts": ["The clean Al3Sc parts more easily within itself, so this isn't where the joint would break, and its own atoms may also gain by staying on the other face."]}}, "structure": {"about": "The lowest form at the interface, relaxed in r²SCAN, in Å, from the guest outwards. The interface is normal to z.", "cell": [[8.669, 5.005, 0.0], [-8.669, 5.005, 0.0], [2.89, -1.668, 21.847]], "atoms": "P 0.00 0.00 0.00; Sc -1.36 0.78 2.15; Sc 1.41 2.37 -0.05; Sc -1.34 -2.41 -0.05; Sc 1.41 -0.81 -2.28; Al -1.46 2.54 -0.06; Al -2.94 -0.01 -0.06; Al 1.51 -2.56 -0.03; Al 2.98 -0.03 -0.03; Al 0.02 1.69 -2.48; Al -1.46 -0.86 -2.48; Al 0.02 -1.77 2.43; Al 1.54 0.86 2.43; N 1.50 -0.86 3.37; N 0.09 1.64 3.53; N -1.37 -0.90 3.53; Al 0.09 3.27 2.40; Al -2.79 -1.72 2.40; Al -2.88 1.66 -2.43; Al 2.91 1.64 -2.41; Al 0.03 -3.34 -2.41; Al 2.99 -1.73 2.40; N -2.85 1.64 3.52; Ti 0.05 -0.03 4.83; N 2.93 1.66 3.55; N 0.02 -3.37 3.55; Sc -4.30 2.48 -0.05; Al -4.27 0.85 2.41; Al 0.03 4.98 -0.04; Al -4.30 -2.52 -0.05; Sc 4.39 0.81 2.22; Sc 1.50 -4.21 2.22; Al 2.92 3.28 2.39; Al -1.39 -4.17 2.39; Sc -1.41 4.16 -2.40; Sc -4.31 -0.86 -2.40; Al 1.48 4.15 -2.41; Al -2.86 -3.35 -2.41; Al 1.48 0.81 -4.77; Al 4.35 -0.86 -2.42; Al 0.04 -1.69 -4.77; Sc -1.42 0.82 -4.80; N -4.27 -0.86 3.40; Ti -2.82 -0.03 4.83; Ti -1.39 2.45 4.83; N 1.50 4.09 3.53; N -2.79 -3.35 3.53; Ti 1.51 2.47 4.87; Ti -1.39 -2.54 4.87; Ti 2.96 -0.03 4.84; Ti 1.51 -2.55 4.84; N 4.39 -0.90 3.54; N 2.98 -3.35 3.54; Al -5.76 -0.06 -0.05; Al 0.04 3.32 -4.78; Al -2.86 -1.70 -4.78; Al 2.91 -1.68 -4.75; Al 5.84 0.01 -0.06; N -1.39 0.80 6.06; N 1.50 0.79 6.07; N 0.06 -1.70 6.07; Al -5.75 1.66 -2.42; Al -2.87 3.31 -4.78; Al -4.31 0.83 -4.77; Al 2.91 3.31 -4.77; Al -1.41 -4.18 -4.77; Al 5.80 -1.73 2.40; Sc 4.37 0.81 -4.79; N 0.05 3.30 6.07; N -2.84 -1.70 6.07; N 2.94 -1.70 6.07; Ti 4.40 2.46 4.84; Ti 0.07 -5.04 4.84; Ti 4.39 -2.54 4.87; Al 0.03 -0.02 -7.15; N -4.27 0.79 6.07; Ti 0.06 1.63 7.31; Ti -5.73 -0.03 4.84; Ti -1.39 -0.87 7.32; Ti 1.50 -0.87 7.32; N 4.39 0.80 6.06; N 1.50 -4.21 6.06; Ti 5.83 -0.03 4.84; Al -1.40 2.47 -7.15; Al -2.84 -0.02 -7.15; Al 2.94 -0.02 -7.14; Al 1.48 -2.54 -7.14; Sc 1.49 2.48 -7.17; Sc -1.41 -2.53 -7.17; Ti -2.83 1.63 7.32; Ti 2.95 1.63 7.32; Ti 0.06 -3.37 7.32; N 7.28 -0.87 3.40; N -5.71 -1.70 6.07; Ti -4.28 -0.87 7.32; Ti 1.50 4.14 7.32; N 0.06 -0.04 8.56; Ti 4.39 -0.87 7.32; Ti 2.95 -3.37 7.32; N 5.85 -1.70 6.07; Sc -7.19 0.81 -4.79; Sc -4.30 2.48 -7.16; Al 4.37 2.46 -7.15; N -1.39 2.47 8.56; N -2.84 -0.04 8.56; N 1.50 2.47 8.58; N -1.39 -2.54 8.58; N 2.94 -0.04 8.56; N 1.50 -2.53 8.56; Al -5.75 -0.02 -7.15; Al 5.81 -0.02 -7.15; Ti 5.84 1.63 7.32; N 7.28 0.79 6.07; Sc 1.50 -0.87 -9.43; Al 0.10 1.66 -9.62; Al -1.39 -0.92 -9.62; Ti -1.39 0.80 9.77; N -4.28 -2.53 8.56; Ti 1.50 0.81 9.80; Ti 0.05 -1.71 9.80; N 4.39 -2.54 8.58; Al -2.88 1.66 -9.62; Al 2.90 1.66 -9.62; Al 0.01 -3.35 -9.62; N -5.72 -0.04 8.56; Ti 0.06 3.30 9.80; Ti -2.83 -1.71 9.80; Ti 7.28 -0.87 7.32; N 5.84 -0.04 8.56; Ti 2.95 -1.71 9.80; Sc -1.39 4.14 -9.43; Sc -4.28 -0.87 -9.43; Al 1.50 4.08 -9.62; Al -2.79 -3.35 -9.62; Al 4.39 -0.92 -9.62; Ti -4.28 0.81 9.80; N -1.39 0.80 -10.61; Ti 4.39 0.80 9.77; Ti 1.50 -4.21 9.77; Ti 2.94 3.30 9.80; Ti -1.39 -4.20 9.80; N 1.50 0.83 -10.75; N 0.02 -1.72 -10.75; Al -8.62 -0.02 -7.15; N 0.08 3.28 -10.75; N -2.80 -1.72 -10.75; Al -5.68 1.66 -9.62; N 4.39 0.80 -10.61; Ti 5.83 -1.71 9.80; N -2.87 3.28 -10.75; N -4.28 0.83 -10.75; N 2.91 3.28 -10.75; N 8.72 -0.04 8.56; N -5.69 3.28 -10.75; N -7.17 0.80 -10.61; N -10.06 0.83 -10.75"}, "run_times": ["relaxations with the learned potential PET-MAD, which propose the guest's sites, 3 runs (108 to 156 atoms): 104 to 234 s each on 16 vCPUs (AMD EPYC, Intel Xeon).", "r²SCAN relaxation, 11 runs (108 to 156 atoms): 79 to 407 s each on 8 vCPUs (AMD EPYC, Intel Xeon).", "r²SCAN single point, with a search for lower electronic states, in the DFT code, 2 runs (108 atoms): 355 to 493 s each on 8 vCPUs (AMD EPYC, Intel Xeon).", "PBEsol stresses of the perfect crystal, for its lattice, in the DFT code (4 atoms): 5 s on 16 vCPUs (AMD EPYC).", "PBEsol single point, with a search for lower electronic states, in the DFT code, 2 runs (108 atoms): 109 to 137 s each on 8 vCPUs (AMD EPYC, Intel Xeon).", "RPBE stresses of the perfect crystal, for its lattice, in the DFT code (4 atoms): 5 s on 16 vCPUs (AMD EPYC).", "RPBE single point, with a search for lower electronic states, in the DFT code, 2 runs (108 atoms): 166 to 265 s each on 8 vCPUs (AMD EPYC, Intel Xeon).", "r²SCAN single point, with a search for lower electronic states, in the DFT code, 6 runs (156 atoms): 594 to 3,497 s each on 16 vCPUs (AMD EPYC, Intel Xeon).", "PBEsol single point, with a search for lower electronic states, in the DFT code (156 atoms): 375 s on 16 vCPUs (Intel Xeon).", "PBEsol single point, with a search for lower electronic states, in the DFT code, 2 runs (156 atoms): 19 to 27 s each on one H200.", "RPBE single point, with a search for lower electronic states, in the DFT code (156 atoms): 270 s on 16 vCPUs (Intel Xeon).", "RPBE single point, with a search for lower electronic states, in the DFT code, 2 runs (156 atoms): 25 to 43 s each on one H200.", "PBEsol single point, with a search for lower electronic states, in the DFT code, 2 runs (156 atoms): 28 to 29 s each on one H100.", "RPBE single point, with a search for lower electronic states, in the DFT code, 2 runs (156 atoms): 27 to 28 s each on one H100."]}